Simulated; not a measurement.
{"formula": "Ba2Pd4CuGa3", "space_group": "P-4m2", "property": "relaxed structure and formation energy", "method": {"name": "r²SCAN", "program": "dft", "known_error": "On alloys and other crystals with few anions or none in our tests, it missed measured formation enthalpies by 0.05 eV per atom and volumes by 1.5% on average. Its competing phases and elements may have used any of our builds. Put on one zero, their energies agreed within 0.13 meV per atom in nine of ten, but about one magnetic run in fifty ended in another state."}, "notes": ["A learned potential took the relaxation's first steps, and DFT finished it. No distortion of lower symmetry was looked for, except any that an order of spins or orbitals brings, so the crystal may be unstable against one.", "The hull is built from a list of measured and predicted phases of these elements, in the same method. Most of those were relaxed by a learned potential and then loosely by DFT, which in a few left the potential's cell as it was.", "In our tests the cohesive energies of 22 transition metals missed by 0.4 eV per atom on average, and a compound carries its elements' errors in proportion.", "The states at the Fermi level are averaged over about 0.1 eV.", "A label such as Pd1 counts that element's sites, in the structure's order.", "The formation energy is relative to bcc Ba, fcc Pd (ferromagnetic in r²SCAN, unlike the real metal; the moments lower that metal by about 10 meV per Pd atom), fcc Cu and α-Ga.", "Our list of phases has no other structure of this formula, so none was compared."], "values": {"formation_energy_eV_per_atom": -0.604, "energy_above_hull_meV_per_atom": 74, "cohesive_energy_eV_per_atom": 3.89, "band_gap_eV": 0.0, "states_at_fermi_level_per_eV_per_atom": 0.49, "unenhanced_sommerfeld_coefficient_mJ_per_K2_per_mol_of_atoms": 1.15, "density_g_per_cm3": 7.74, "volume_Å3_per_atom": 20.87, "magnetic_order": "none", "dimensions_of_bonding": 3, "is_polar": false, "nearest_neighbours_Å": {"Pd–Ga": 2.55, "Pd–Cu": 2.6, "Ba–Cu": 3.4}, "neighbours": {"Ba": "2 Cu at 3.40 Å, 6 Ga (2 at 3.40 and 4 at 3.48 Å) and 8 Pd (4 at 3.42 and 4 at 3.44 Å)", "Pd1 and Pd2": "4 Ga at 2.55 Å, 4 Pd at 3.18 Å and 4 Ba at 3.44 Å", "Pd3": "2 Cu at 2.60 Å, 3 Ga (2 at 2.60 and 1 at 2.65 Å) and 4 Ba at 3.42 Å", "Cu": "4 Pd at 2.60 Å, 4 Ga at 3.18 Å and 4 Ba at 3.40 Å", "Ga1": "4 Pd at 2.60 Å, 4 Cu at 3.18 Å and 4 Ba at 3.40 Å", "Ga2": "5 Pd (4 at 2.55 and 1 at 2.65 Å) and 4 Ba at 3.48 Å"}, "shortest_distances_of_other_pairs_Å": {"Ga–Ga": 3.99}, "lowest_mixture_of_other_formulas": [{"formula": "BaPd3Ga2", "space_group": "Imma", "share_of_atoms": 0.6, "formation_energy_eV_per_atom": -0.776, "structure_is_from": "our own calculations"}, {"formula": "BaPdGa", "space_group": "P2_13", "share_of_atoms": 0.3, "formation_energy_eV_per_atom": -0.705, "structure_is_from": "Alexandria"}, {"formula": "Cu", "share_of_atoms": 0.1}], "energy_above_that_mixture_meV_per_atom": 74}, "structure": {"cell": {"a": 4.501, "c": 10.303}, "sites": [["Ba", "2g", 0, 0.5, 0.2523], ["Pd", "1a", 0, 0, 0], ["Pd", "1b", 0.5, 0.5, 0], ["Pd", "2g", 0, 0.5, 0.6262], ["Cu", "1c", 0.5, 0.5, 0.5], ["Ga", "1d", 0, 0, 0.5], ["Ga", "2g", 0, 0.5, 0.8833]], "relaxed_in": "r²SCAN", "before_relaxation": {"source": "a calculated one from the Alexandria database", "space_group": "P-4m2", "cell": {"a": 4.57, "c": 10.327}, "sites": [["Ba", "2g", 0, 0.5, 0.2529], ["Pd", "1a", 0, 0, 0], ["Pd", "1b", 0.5, 0.5, 0], ["Pd", "2g", 0, 0.5, 0.6264], ["Cu", "1c", 0.5, 0.5, 0.5], ["Ga", "1d", 0, 0, 0.5], ["Ga", "2g", 0, 0.5, 0.8826]]}}, "notes_on_the_results": {"notes": ["No lower state came from starting with parallel spins."]}, "run_times": {"relaxation_and_ground_state": ["The learned potential PET-MAD, first guess at the structure, which DFT may not use (10 atoms): 13 s on 4 vCPUs (Intel Xeon).", "r²SCAN single point, 5 runs (10 atoms): from 15 s (192 k-points, light settings) to 29 s (192 k-points, spin-polarised, light settings) on 4 vCPUs (AMD EPYC), summing to 2.0 min.", "r²SCAN relaxation (10 atoms, 192 k-points, 5 steps): 12 s on 16 vCPUs (AMD EPYC).", "r²SCAN single point with band energies (10 atoms, 216 k-points, bands at 121 k-points): 20 s on 16 vCPUs (AMD EPYC).", "Together these used 17 vCPU-minutes."]}}